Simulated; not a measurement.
{"formula": "AgGaI2Br2", "space_group": "P1", "property": "spin–orbit splittings at the band edges", "method": {"name": "r²SCAN with spin–orbit coupling", "program": "dft", "known_error": "In our tests on 11 semiconductors with no atom heavier than tellurium, r²SCAN's split-off energies were typically 5% under the measured ones (in Carrier and Wei, arXiv:cond-mat/0403409), while its gaps are usually too narrow, and its spin splittings have had only one test against measurement (Sakano et al., arXiv:1205.3005)."}, "notes": ["The bands, and so the gap, were made self-consistent with spin–orbit coupling, with no atom moved.", "Coordinates of k are in the reciprocal axes of the conventional cell.", "The remaining notes are on the crystal's structure and ground state.", "r²SCAN+rVV10 puts Cu's and Ag's filled d levels too high, so such a compound's gap is typically 1 to 2 eV too narrow, and can close.", "With spin–orbit coupling a gap in r²SCAN+rVV10 is usually too narrow, so it needn't be nearer the real one than the gap without."], "structure": {"cell": {"a": 6.098, "b": 6.067, "c": 7.001, "alpha": 113.86, "beta": 115.18, "gamma": 90.33}, "sites": [["Ag", "1a", 0, 0, 0], ["Ga", "1a", 0.7652, 0.2472, 0.4992], ["I", "1a", 0.4203, 0.8578, 0.2514], ["I", "1a", 0.6145, 0.5844, 0.7451], ["Br", "1a", 0.1245, 0.1552, 0.7387], ["Br", "1a", 0.8608, 0.379, 0.2642]], "relaxed_in": "r²SCAN+rVV10", "starting_structure": "a calculated one from the Open Quantum Materials Database"}, "values": {"r²SCAN_gap_without_the_coupling_eV": 2.91, "r²SCAN_gap_with_the_coupling_eV": 2.75, "valence_top_at": "near k = (0.02, 0, 0)", "conduction_bottom_at": "near k = (0, 0, 0.01)", "valence_spin_splitting_meV": 6, "valence_spin_splitting_coefficient_α_eV_Å": 0.13, "conduction_spin_splitting_meV": 6, "conduction_spin_splitting_coefficient_α_eV_Å": 0.25}, "ground_state": {"method": "r²SCAN+rVV10", "program": "dft", "energy_above_hull_meV_per_atom": 4, "magnetic_order": "none"}, "notes_on_the_results": {"notes": ["Without the coupling, neither edge is a threefold level that lies clear of the other bands, so no split-off energy is given.", "Spins at the valence edge: the band's two branches lie 5.6 meV apart. The edge lies 0.024 Å⁻¹ from Γ, where time reversal makes them meet, and 1.5 meV higher than the band there. Near Γ they part by 2αk, with a linear coefficient α of 0.13 eV Å roughly along [2 −1 1], 0.11 roughly along [2 1 −3], and 0.08 at right angles to both. The spins mix Rashba's pattern with a radial one. Their component along any one axis makes up at most 55% of their squared length, with each direction of k weighted by its splitting squared. But the spin–orbit field that splits the branches keeps less to one axis than the spins do, since they follow it more fully along some axes than along others. The field's share, which is the largest α² over the sum of α² along α's three principal axes, is 48%, and counts as the overall share. Rashba's pattern makes up 55% of the spins' squared length, with the same weights.", "Spins at the conduction edge: the band's two branches lie 6.5 meV apart. The edge lies 0.013 Å⁻¹ from Γ, where time reversal makes them meet, and 1.8 meV lower than the band there. Near Γ they part by 2αk, with a linear coefficient α of 0.25 eV Å roughly along [1 2 3], 0.20 roughly along [2 −3 1], and next to nothing at right angles to both. The spins circle round the point at right angles to k, in Rashba's pattern. Their component along any one axis makes up at most 61% of their squared length, with each direction of k weighted by its splitting squared. Rashba's pattern makes up 94% of the spins' squared length, with the same weights."]}, "run_times": {"this_property": ["r²SCAN single point, 2 runs (6 atoms): 10 s (48 k-points) and 23 s (180 k-points) on 4 vCPUs (AMD EPYC).", "r²SCAN single point with band energies (6 atoms, 48 k-points, bands at 196 k-points): 14 s on 16 vCPUs (AMD EPYC).", "r²SCAN single point with band energies (6 atoms, 48 k-points, bands at 29 k-points): 14 s on 4 vCPUs (AMD EPYC).", "r²SCAN+SOC single point with band energies (6 atoms, 48 k-points, with a search for the band edges over many further k-points): 29 s on 16 vCPUs (AMD EPYC).", "Together these used 15 vCPU-minutes."]}}